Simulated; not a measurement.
{"formula": "Sr5W3O14", "space_group": "Cc", "property": "electric field gradients and quadrupole couplings", "method": {"name": "r²SCAN", "program": "dft", "known_error": "In our tests on 74 crystals, 83 quadrupole couplings of various elements lay typically 10% from the measured ones, and within 25% four times in five, though small ones can be far off."}, "notes": ["The gradients are for atoms at rest. Vzz is the tensor's principal value of largest size. A coupling is the size of eQVzz/h, for the isotope's tabulated quadrupole moment Q (Stone, IAEA, INDC(NDS)-0833, 2021). A site's number counts its element's sites in the structure's order.", "Spin–orbit coupling is left out, which can move the gradients at and beside W. In our tests it moved some heavy elements' by next to nothing, and Bi's in Bi₂Se₃ by over half.", "We haven't compared a gradient at W1, W2 and W3 with measurement, so the known error doesn't cover it.", "The remaining notes are on the crystal's structure and ground state.", "The crystal's structure is within 0.1 Å of space group Aea2.", "The gap in r²SCAN is typically 20 to 30% too narrow, by our tests."], "caution": "Some of these results are doubtful; see the notes after them.", "structure": {"cell": {"a": 10.821, "b": 10.727, "c": 10.876, "beta": 89.99}, "sites": [["Sr", "4a", 0, 0.0003, 0], ["Sr", "4a", -0.0001, 0.5004, 0.0533], ["Sr", "4a", 0.0041, 0.2516, 0.278], ["Sr", "4a", 0.2417, 0.2637, 0.5362], ["Sr", "4a", 0.241, 0.2364, 0.0174], ["W", "4a", 0.2428, 0.4916, 0.7743], ["W", "4a", 0.2428, 0.0086, 0.779], ["W", "4a", 0.484, 0.25, 0.2766], ["O", "4a", 0.0111, 0.2049, 0.6122], ["O", "4a", 0.011, 0.2952, 0.941], ["O", "4a", 0.1266, 0.1275, 0.8214], ["O", "4a", 0.1267, 0.3724, 0.7321], ["O", "4a", 0.1522, 0.431, 0.4026], ["O", "4a", 0.1528, 0.0682, 0.1505], ["O", "4a", 0.1703, 0.3878, 0.168], ["O", "4a", 0.1709, 0.1121, 0.3854], ["O", "4a", 0.336, 0.39, 0.8854], ["O", "4a", 0.3364, 0.1103, 0.6681], ["O", "4a", 0.3531, 0.4316, 0.6521], ["O", "4a", 0.3535, 0.0695, 0.9011], ["O", "4a", 0.3748, 0.1286, 0.2324], ["O", "4a", 0.3746, 0.3712, 0.3209]], "relaxed_in": "r²SCAN", "starting_structure": "a calculated one from the Materials Project"}, "values": {"sites": {"Sr1": {"Vzz_1e21_V_per_m2": 7.06, "asymmetry": 0.23, "isotope": "87Sr", "quadrupole_coupling_size_MHz": 52.0, "highest_NQR_line_MHz": 8.63}, "Sr2": {"Vzz_1e21_V_per_m2": 7.05, "asymmetry": 0.22, "isotope": "87Sr", "quadrupole_coupling_size_MHz": 52.0, "highest_NQR_line_MHz": 8.63}, "Sr3": {"Vzz_1e21_V_per_m2": 7.45, "asymmetry": 0.41, "isotope": "87Sr", "quadrupole_coupling_size_MHz": 55.0, "highest_NQR_line_MHz": 9.04}, "Sr4": {"Vzz_1e21_V_per_m2": 11.3, "asymmetry": 0.01, "isotope": "87Sr", "quadrupole_coupling_size_MHz": 83.0, "highest_NQR_line_MHz": 13.8}, "Sr5": {"Vzz_1e21_V_per_m2": 11.2, "asymmetry": 0.03, "isotope": "87Sr", "quadrupole_coupling_size_MHz": 82.9, "highest_NQR_line_MHz": 13.8}, "W1": {"Vzz_1e21_V_per_m2": 37.5, "asymmetry": 0.55}, "W2": {"Vzz_1e21_V_per_m2": 37.5, "asymmetry": 0.55}, "W3": {"Vzz_1e21_V_per_m2": -36.5, "asymmetry": 0.25}, "O1": {"Vzz_1e21_V_per_m2": -2.51, "asymmetry": 0.94, "Vzz_axis": "at 47° to its shortest bond (to W)", "isotope": "17O", "quadrupole_coupling_size_MHz": 1.55, "highest_NQR_line_MHz": 0.414}, "O2": {"Vzz_1e21_V_per_m2": -2.5, "asymmetry": 0.93, "Vzz_axis": "at 47° to its shortest bond (to W)", "isotope": "17O", "quadrupole_coupling_size_MHz": 1.55, "highest_NQR_line_MHz": 0.414}, "O3": {"Vzz_1e21_V_per_m2": 3.97, "asymmetry": 0.36, "Vzz_axis": "at 20° to its shortest bond (to W)", "isotope": "17O", "quadrupole_coupling_size_MHz": 2.46, "highest_NQR_line_MHz": 0.72}, "O4": {"Vzz_1e21_V_per_m2": 3.98, "asymmetry": 0.35, "Vzz_axis": "at 20° to its shortest bond (to W)", "isotope": "17O", "quadrupole_coupling_size_MHz": 2.46, "highest_NQR_line_MHz": 0.721}, "O5": {"Vzz_1e21_V_per_m2": -1.76, "asymmetry": 0.74, "Vzz_axis": "at 59° to its shortest bond (to W)", "isotope": "17O", "quadrupole_coupling_size_MHz": 1.09, "highest_NQR_line_MHz": 0.3}, "O6": {"Vzz_1e21_V_per_m2": -1.78, "asymmetry": 0.71, "Vzz_axis": "at 58° to its shortest bond (to W)", "isotope": "17O", "quadrupole_coupling_size_MHz": 1.1, "highest_NQR_line_MHz": 0.306}, "O7": {"Vzz_1e21_V_per_m2": 2.74, "asymmetry": 0.71, "Vzz_axis": "at 49° to its shortest bond (to W)", "isotope": "17O", "quadrupole_coupling_size_MHz": 1.7, "highest_NQR_line_MHz": 0.471}, "O8": {"Vzz_1e21_V_per_m2": 2.75, "asymmetry": 0.69, "Vzz_axis": "at 49° to its shortest bond (to W)", "isotope": "17O", "quadrupole_coupling_size_MHz": 1.7, "highest_NQR_line_MHz": 0.474}, "O9": {"Vzz_1e21_V_per_m2": -2.65, "asymmetry": 0.63, "Vzz_axis": "at 71° to its shortest bond (to W)", "isotope": "17O", "quadrupole_coupling_size_MHz": 1.64, "highest_NQR_line_MHz": 0.461}, "O10": {"Vzz_1e21_V_per_m2": -2.69, "asymmetry": 0.63, "Vzz_axis": "at 72° to its shortest bond (to W)", "isotope": "17O", "quadrupole_coupling_size_MHz": 1.66, "highest_NQR_line_MHz": 0.467}, "O11": {"Vzz_1e21_V_per_m2": 2.83, "asymmetry": 0.42, "Vzz_axis": "at 47° to its shortest bond (to W)", "isotope": "17O", "quadrupole_coupling_size_MHz": 1.75, "highest_NQR_line_MHz": 0.509}, "O12": {"Vzz_1e21_V_per_m2": 2.83, "asymmetry": 0.4, "Vzz_axis": "at 47° to its shortest bond (to W)", "isotope": "17O", "quadrupole_coupling_size_MHz": 1.75, "highest_NQR_line_MHz": 0.51}, "O13": {"Vzz_1e21_V_per_m2": 3.09, "asymmetry": 0.64, "Vzz_axis": "at 19° to its shortest bond (to W)", "isotope": "17O", "quadrupole_coupling_size_MHz": 1.91, "highest_NQR_line_MHz": 0.537}, "O14": {"Vzz_1e21_V_per_m2": 3.09, "asymmetry": 0.64, "Vzz_axis": "at 19° to its shortest bond (to W)", "isotope": "17O", "quadrupole_coupling_size_MHz": 1.91, "highest_NQR_line_MHz": 0.536}}}, "ground_state": {"method": "r²SCAN", "program": "dft", "energy_above_hull_meV_per_atom": 65, "magnetic_order": "none"}, "notes_on_the_results": {"notes": ["By Löwdin's projections, O13's p orbital along the axis of Vzz holds 1.58 electrons, and the two across it 1.66 each on average; O3's p orbital along the axis of Vzz holds 1.58 electrons, and the two across it 1.68 each on average; O4's p orbital along the axis of Vzz holds 1.58 electrons, and the two across it 1.68 each on average. These counts move charge from anions to cations, so they compare only between sites with like neighbours, and to about 0.03 electron. In our tests an imbalance of under 0.2 electron followed the gradient poorly.", "Where the asymmetry is near 1, Vzz's sign and axis say little."]}, "run_times": {"this_property": ["r²SCAN single point with electric field gradients (44 atoms, 72 k-points): 51 s on 16 vCPUs (AMD EPYC).", "r²SCAN single point (44 atoms, 72 k-points): 57 s on 16 vCPUs (AMD EPYC).", "Together these used 29 vCPU-minutes."]}}